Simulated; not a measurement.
{"material": "amorphous Al₆₈Lu₃₂ oxide", "nominal_atomic_percent": {"Al": 27.2, "Lu": 12.8, "O": 60.0}, "how_its_cells_were_made": "The learned potential PET-MAD-S 1.6 cooled 6 melts of about 100 atoms (starting temperature 3300 to 3900 K) at 73 to 86 K/ps, with its pressure corrected to DFT's, to 45% of their starting temperature, and then to 300 K in a few ps. VASP, in r²SCAN+rVV10 without spin, then relaxed each glass's atoms and volume at 0 K. Springs kept the hot anions from pairing. So fast a quench leaves more disorder than a real glass has, and the composition may really crystallise or unmix.", "cell": "Number 4 of 5. One cell's values scatter about the glass's.", "atoms_in_the_cell": {"Al": 27, "Lu": 13, "O": 60}, "structure": {"method": "A learned potential's quench, last relaxed in r²SCAN+rVV10 by our DFT code.", "cubic_cell_side_angstrom": 10.521, "positions_angstrom": {"Al": [[9.72, 5.97, 8.92], [6.31, 8.24, 1.45], [4.75, 3.83, 7.85], [7.8, 10.5, 0.41], [6.97, 0.09, 6.11], [2.63, 5.75, 7.26], [9.46, 7.9, 0.83], [0.95, 2.63, 1.18], [0.73, 1.02, 8.96], [8.12, 6.62, 3.48], [3.79, 3.11, 2.62], [3.93, 7.58, 9.92], [8.64, 8.89, 8.6], [6.32, 1.41, 8.88], [9.92, 0.56, 2.68], [0.67, 8.51, 3.08], [3.38, 2.15, 10.02], [1.84, 9.79, 0.53], [2.3, 0.56, 3.35], [4.77, 0.72, 1.29], [8.95, 2.18, 7.13], [1.93, 5.05, 10.18], [2.22, 2.61, 6.93], [0.14, 5.43, 2.35], [8.13, 7.6, 6.29], [5.05, 2.21, 5.39], [0.81, 2.88, 4.22]], "Lu": [[10.5, 10.45, 5.78], [1.05, 8.14, 8.07], [5.3, 5.43, 4.42], [2.74, 7.84, 5.17], [10.3, 5.35, 5.72], [8.36, 3.37, 2.97], [8.68, 3.02, 10.4], [7.43, 4.79, 7.44], [5.3, 7.43, 7.38], [5.56, 9.16, 4.1], [3.78, 10.33, 7.53], [5.45, 4.77, 0.46], [3.08, 6.67, 1.99]], "O": [[5.59, 5.16, 8.65], [9.27, 6.6, 2.04], [8.58, 10.43, 9.37], [4.86, 2.47, 8.99], [1.83, 9.46, 6.62], [3.93, 6.04, 6.08], [10.05, 3.77, 1.46], [6.71, 6.34, 6.05], [9.67, 7.63, 9.61], [7.31, 8.02, 7.97], [2.37, 1.6, 8.51], [1.3, 3.63, 5.79], [4.27, 4.9, 2.32], [5.39, 7.09, 0.56], [5.52, 9.74, 1.94], [4.64, 8.88, 8.93], [1.11, 9.88, 9.43], [8.96, 3.72, 6.36], [8.52, 0.83, 6.15], [6.27, 0.8, 0.03], [1.36, 6.63, 6.39], [1.49, 1.23, 4.73], [4.66, 3.33, 4.15], [7.17, 3.64, 1.19], [4.26, 7.34, 3.71], [3.26, 0.49, 0.25], [1.09, 0.75, 1.89], [4.47, 2.62, 0.99], [4.43, 8.93, 6.0], [3.0, 4.08, 7.76], [8.6, 0.96, 1.61], [2.2, 9.31, 3.52], [5.98, 0.4, 7.53], [0.1, 1.56, 7.41], [10.03, 9.67, 3.75], [7.75, 2.43, 8.47], [8.55, 4.86, 9.44], [9.11, 7.03, 4.85], [0.05, 1.92, 10.27], [3.86, 1.12, 2.86], [0.9, 5.57, 8.82], [10.28, 4.48, 3.79], [7.89, 8.76, 0.8], [2.83, 8.32, 0.59], [1.24, 5.76, 1.08], [7.35, 5.06, 3.67], [1.92, 3.1, 2.74], [2.15, 3.34, 0.03], [7.21, 8.99, 5.5], [6.83, 7.69, 3.03], [0.32, 8.84, 1.36], [5.8, 3.47, 6.48], [3.06, 7.13, 8.3], [5.97, 0.8, 4.85], [9.13, 6.27, 7.3], [1.22, 6.86, 3.39], [9.67, 8.87, 7.14], [9.83, 1.95, 3.75], [3.49, 5.78, 10.37], [3.65, 1.74, 6.33]]}}, "density": {"method": "The volume that VASP's r²SCAN+rVV10 gave after the learned potential's quench.", "known_error": "It was 4% from the measured density (root mean square) in 45 oxide glasses and dense films.", "g_per_cm3": 5.65}, "thermal_conductivity": {"method": "Calculated by the harmonic theory of Allen and Feldman, in r²SCAN+rVV10 without spin, by our plane-wave PAW DFT code. That relaxed the cell's atoms again at its volume, to 0.003 eV/Å, and found its force constants by perturbation theory, at 500 eV and Γ. They were interpolated to 4×4×4 wavevectors, with the long-ranged forces of the Born charges. A mode's diffusivity sums its couplings to the others by the heat flux, and we gave that sum's delta function a Gaussian's standard deviation of 1.3 meV, which is four spacings of the lower half of the modes. The modes have Bose–Einstein statistics, and the structure is frozen at every temperature. Anharmonicity, the long free paths of sound waves, any electrons' heat and a film's interfaces are left out.", "known_error": "It usually reads low, and it failed its check on films. For about 55 bulk oxide glasses at room temperature, it gave a median 0.8 of the measured value, and 0.65 to 1.1 for eight in ten. About a quarter of those were measured as diffusivities, which we multiplied by our own heat capacities. For 19 oxide and nitride films the median was 0.8 too, but that range was 0.5 to 1.6, and it predicted the changes between one laboratory's films no better than assuming none. In–Zn and In–Ga–Zn oxides read 0.45 to 0.75, and no oxide of Hf or Zr could be checked. Other temperatures are nearly unchecked, and the cold values can be much lower still, as Si₃N₄'s was at 100 K.", "at_300_k_w_per_m_k": 0.926, "along_x_y_and_z_at_300_k_w_per_m_k": [0.958, 0.902, 0.918], "by_temperature_w_per_m_k": {"100 K": 0.373, "150 K": 0.571, "200 K": 0.726, "250 K": 0.841, "300 K": 0.926, "400 K": 1.04, "500 K": 1.1, "600 K": 1.14}}, "dielectric_response": {"method": "Perturbation theory in r²SCAN+rVV10 by our DFT code, on a shifted 2×2×2 mesh, with the ions' part from the harmonic modes at Γ. One soft mode can dominate that part in a cell.", "known_error": "These weren't themselves checked against measurements. In 356 oxide cells both constants were a median 2% above those of a method in VASP, whose static constant erred by about 25% against measured oxides. That one was 1.6 to 1.8 times too high for five of nine films with much La or Zr, and only 0.4 to 0.6 of the four highest measured constants, those of Nb₂O₅, SrTa₂O₆, LaLuO₃ and a bismuth borate.", "electronic_dielectric_constant": 3.23, "static_dielectric_constant": 11.5, "mean_born_charges_e": {"Al": 2.77, "Lu": 3.55, "O": -2.02}}, "notes_on_the_results": {"remarks": ["One melt gave no relaxation. The relaxation stalled."]}, "run_times": ["r²SCAN+rVV10 relaxation, perturbation theory with a field and Allen–Feldman sums in our DFT code (100 atoms): 464 s on 16 vCPUs (AMD EPYC)."]}